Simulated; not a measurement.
{"formula": "Mg2InN", "space_group": "R-3m", "property": "electric field gradients and quadrupole couplings", "method": {"name": "r²SCAN", "program": "dft", "known_error": "In our tests on 74 crystals, 83 quadrupole couplings of various elements lay typically 10% from the measured ones, and within 25% four times in five, though small ones can be far off."}, "notes": ["The gradients are for atoms at rest. Vzz is the tensor's principal value of largest size. A coupling is the size of eQVzz/h, for the isotope's tabulated quadrupole moment Q (Stone, IAEA, INDC(NDS)-0833, 2021).", "Spin–orbit coupling is left out, which can move the gradients at and beside In. In our tests it moved some heavy elements' by next to nothing, and Bi's in Bi₂Se₃ by over half."], "caution": "Some of these results are doubtful; see the notes after them.", "structure": {"cell": {"a": 3.216, "c": 22.717}, "sites": [["Mg", "6c", 0, 0, 0.2117], ["In", "3a", 0, 0, 0], ["N", "3b", 0, 0, 0.5]], "relaxed_in": "r²SCAN", "starting_structure": "a calculated one from the Alexandria database"}, "values": {"sites": {"Mg": {"Vzz_1e21_V_per_m2": 1.31, "asymmetry": 0.0, "isotope": "25Mg", "quadrupole_coupling_size_MHz": 6.33, "highest_NQR_line_MHz": 1.9}, "In": {"Vzz_1e21_V_per_m2": -8.23, "asymmetry": 0.0, "Vzz_axis": "along c", "isotope": "115In", "quadrupole_coupling_size_MHz": 154, "highest_NQR_line_MHz": 25.6}, "N": {"Vzz_1e21_V_per_m2": 2.69, "asymmetry": 0.0, "isotope": "14N", "quadrupole_coupling_size_MHz": 1.33, "highest_NQR_line_MHz": 0.998}}}, "ground_state": {"method": "r²SCAN", "program": "dft", "energy_above_hull_meV_per_atom": 46, "magnetic_order": "none"}, "notes_on_the_results": {"notes": ["By Löwdin's projections, In's p orbital along the axis of Vzz holds 1.00 electrons, and the two across it 0.66 each on average. These counts move charge from anions to cations, so they compare only between sites with like neighbours, and to about 0.03 electron. In our tests such counts followed large changes of a gradient, but not always those of about 10%.", "At Mg and N, a coarser mesh of k-points may change the gradient by up to a quarter, or by 0.04 × 10²¹ V/m² where it is small."]}, "run_times": {"this_property": ["r²SCAN single point with electric field gradients (4 atoms, 17,150 k-points): 12 s on 16 vCPUs (AMD EPYC).", "r²SCAN single point with electric field gradients (4 atoms, 6,250 k-points): 17 s on 4 vCPUs (AMD EPYC).", "r²SCAN single point (4 atoms, 3,267 k-points): 16 s on 4 vCPUs (AMD EPYC).", "Together these used 5.4 vCPU-minutes."]}}